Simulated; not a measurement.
{"formula": "NiZr2Te4", "space_group": "Cm", "property": "orbital make-up of the electronic states", "method": {"name": "r²SCAN+rVV10, with Löwdin's projections of the states", "program": "our DFT code", "known_error": "In our tests on 61 crystals, our DFT code and VASP agreed within 0.05 eV on a centre and 1 point on a share nine times in ten, but another choice of orbitals often changes a share by 10 to 60% of itself, and typically moves a centre by 0.1 eV, or by 0.3 for an early metal's d and 0.7 for a metal's p."}, "notes": ["Our DFT code projects the states on free atoms' orbitals, made orthogonal by Löwdin's method, and our own script averages over energy, so counts and shares are approximate.", "A shell's centre is the mean energy of the middle 80% of its filled states, over all its element's atoms, and its marks are the means around their 10% and 90% points. Its count includes its share of the bonds, so a formally empty shell has one too.", "Energies are from the Fermi level, and states are counted down to −12 eV, or −17 for Zr 4d, Te 5s and Te 5p. A shell may have gaps between its marks, so its centre is a mean and needn't be a level. Weight in a distant band can pull a mark far out, and the centre too.", "Densities of states are of both spins, and are converged to about 5%, except beside narrow peaks and in dips. Those at the Fermi level are averaged over about 0.1 eV, so beside a steep edge they take in its tail.", "The rest of the states lies in shells that aren't named, such as most elements' outer s, or in no orbital, as between the atoms. Most metals' empty p shells aren't projected on, so their neighbours' counts and shares take in part of that weight.", "These states are calculated without spin–orbit coupling, which would split Te 5p."], "values": {"filled_shells": {"Ni 3d": {"electrons_per_atom": 9.0, "centre_eV": -1.92, "lower_mark_eV": -3.8, "upper_mark_eV": -0.9}, "Zr 4d": {"electrons_per_atom": 3.0, "centre_eV": -2.92, "lower_mark_eV": null, "upper_mark_eV": -0.9}, "Te 5s": {"electrons_per_atom": 1.8, "centre_eV": -11.75, "lower_mark_eV": -12.7, "upper_mark_eV": -9.0}, "Te 5p": {"electrons_per_atom": 4.4, "centre_eV": -3.44, "lower_mark_eV": -5.4, "upper_mark_eV": -1.4}}, "states_at_the_fermi_level_per_eV_per_atom": 0.14, "mean_states_per_eV_per_atom_in_ranges_from_the_fermi_level": {"−1.5 to 0 eV": 0.63, "−0.3 to 0 eV": 0.12, "0 to 0.3 eV": 0.25, "0 to 1.5 eV": 0.57}, "shares_at_the_fermi_level_percent": {"Zr 4d": 46, "Te 5p": 28, "Ni 3d": 21, "Te 5s": 1, "the rest": 4}, "states_at_the_fermi_level_per_eV_per_atom_of_its_element": {"Ni 3d": 0.2, "Zr 4d": 0.22, "Te 5s": 0.003, "Te 5p": 0.067}}, "structure": {"cell": {"a": 14.677, "b": 4.05, "c": 6.944, "beta": 118.05}, "sites": [["Ni", "2a", 0, 0, 0], ["Zr", "2a", 0.1682, 0, 0.4902], ["Zr", "2a", 0.6539, 0, 0.9983], ["Te", "2a", 0.0279, 0, 0.6788], ["Te", "2a", 0.2977, 0, 0.2898], ["Te", "2a", 0.524, 0, 0.2121], ["Te", "2a", 0.798, 0, 0.7998]], "relaxed_in": "r²SCAN+rVV10", "starting_structure": "a calculated one, made by putting other elements into a structure from the Materials Project or the Crystallography Open Database and relaxing it with the learned potential PET-OMat"}, "ground_state": {"method": "r²SCAN+rVV10", "program": "our DFT code", "energy_above_hull_meV_per_atom": 26, "magnetic_order": "none"}, "notes_on_the_results": {"notes": ["Part of Zr 4d lies far down, among the s bands, which pull its lower mark down to −7.6 eV, so that isn't given as a value.", "Within 1.5 eV of the Fermi level the density of states, per eV and atom and averaged over about 0.1 eV, is highest (1.19) at −1.15 eV. Within 1.5 eV of the Fermi level it is lowest (0.11) at −0.10 eV."]}, "run_times": {"this_property": ["Our DFT code, r²SCAN+rVV10 single point with density of states (7 atoms, 486 k-points, 3,179-point k-mesh for the density of states): 1.7 min on 16 vCPUs (AMD EPYC)."]}}